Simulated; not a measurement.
{"formula": "MgHg3S4", "space_group": "P-43m", "property": "Seebeck coefficient against doping and temperature", "of": {"carriers": "electrons"}, "method": {"name": "Boltzmann equation at a constant relaxation time, on r²SCAN's bands with spin–orbit coupling and without rVV10", "program": "The DFT code and BoltzTraP2 26.3.1", "known_error": "In our tests on 18 doped crystals with gaps under 1 eV in r²SCAN, it missed 76 measured coefficients by 24 μV/K in the median, and nine in ten by under 100."}, "notes": ["BoltzTraP2 interpolated the bands from 140 k-points that symmetry leaves distinct, and misses further points near the edges by about 2 meV.", "Each mass is that of one parabolic band with as many electrons and the same conductivity or Seebeck coefficient. Those are of the electrons alone, and count the undoped crystal's own among them.", "While one sign of carrier conducts, the coefficient depends on how the relaxation time changes with energy, and not on its length. The second set of values has scattering in proportion to the density of states, which in doped crystals missed measurements by more, nearly always falling short, and sometimes had the wrong sign.", "The highest power factor is sought among the dopings of 10¹⁷ to 10²¹ per cm³ that give the coefficient the carriers' own sign, and leave the Fermi level within 0.5 eV of the gap.", "Doping only moves the Fermi level in the static crystal's bands, which is crude at 10²¹ per cm³. Phonon drag and polarons are left out, and whether the crystal can be so doped or so heated isn't calculated.", "The remaining notes are on the crystal's structure and ground state.", "Without spin–orbit coupling, a narrow gap in r²SCAN+rVV10 of a compound of Sb, Te, Hg or Tl can be too wide as well as too narrow."], "caution": "Some of these results are doubtful; see the notes after them.", "structure": {"cell": {"a": 5.83}, "sites": [["Mg", "1a", 0, 0, 0], ["Hg", "3c", 0, 0.5, 0.5], ["S", "4e", 0.2422, 0.2422, 0.2422]], "relaxed_in": "r²SCAN+rVV10", "starting_structure": "a calculated one from the Alexandria database"}, "values": {"net_doping_per_cm3": [1e+18, 1e+19, 1e+20, 1e+21], "seebeck_coefficient_microvolt_per_K": {"300 K": [-219, -76, -24, null], "600 K": [-312, -140, -47, null], "900 K": [-341, -190, -71, null]}, "seebeck_coefficient_with_scattering_by_density_of_states_microvolt_per_K": {"300 K": [-166, -38, -4, null], "600 K": [-249, -83, -9, null], "900 K": [-293, -123, -17, null]}, "conductivity_over_relaxation_time_1e18_per_ohm_m_s": {"300 K": [0.23, 1.9, 12, null], "600 K": [0.2, 1.8, 12, null], "900 K": [0.2, 1.7, 11, null]}, "undoped_seebeck_coefficient_microvolt_per_K": {"600 K": -462, "900 K": -288}, "undoped_seebeck_coefficient_with_scattering_by_density_of_states_microvolt_per_K": {"600 K": -600, "900 K": -382}, "undoped_conductivity_over_relaxation_time_1e18_per_ohm_m_s": {"600 K": 0.0036, "900 K": 0.078}, "undoped_carriers_of_each_sign_per_cm3": {"600 K": 1.6e+16, "900 K": 3.8e+17}, "fermi_level_above_the_conduction_band_bottom_eV": {"300 K": [0.01, 0.13, 0.46, null], "600 K": [-0.05, 0.11, 0.45, null], "900 K": [-0.13, 0.07, 0.44, null]}, "conductivity_mass_in_electron_masses": {"300 K": [0.12, 0.15, 0.24, null], "600 K": [0.14, 0.16, 0.24, null], "900 K": [0.16, 0.17, 0.25, null]}, "seebeck_mass_in_electron_masses": {"300 K": [0.11, 0.12, 0.17, null], "600 K": [0.12, 0.13, 0.17, null], "900 K": [0.13, 0.14, 0.17, null]}, "highest_power_factor_over_relaxation_time_1e10_W_per_m_K2_s": {"300 K": 1.3, "600 K": 3.5, "900 K": 6.5}, "doping_at_that_power_factor_per_cm3": {"300 K": 3e+18, "600 K": 1e+19, "900 K": 3e+19}, "seebeck_coefficient_at_that_power_factor_microvolt_per_K": {"300 K": -132, "600 K": -131, "900 K": -129}, "gap_of_these_bands_eV": 0.77}, "ground_state": {"method": "r²SCAN+rVV10", "program": "dft", "energy_above_hull_meV_per_atom": 54, "magnetic_order": "none"}, "notes_on_the_results": {"notes": ["The undoped crystal's own electrons and holes change the coefficient by 10 μV/K or more up to 10¹⁸ per cm³ at 900 K, and the second set's often at heavier doping and lower temperature too. Those values hang on the gap, and on giving electrons and holes the same relaxation time. r²SCAN usually makes a gap too narrow. HSE06 gives these bands a gap of 1.36 eV.", "The bands have a gap of 0.77 eV, against a gap of 0.81 eV without spin–orbit coupling.", "Within 0.3 eV of their bottom, the conduction bands have minima at Γ (one valley).", "The undoped values hang on the gap, and the coefficient above all on the assumption that electrons and holes have the same relaxation time. At 600 K they hold only for a perfect crystal, since a real one's defects can outnumber so few carriers. At 300 K the gap is too wide for the sums to give them.", "A null Seebeck coefficient at one doping is where the Fermi level would lie over 0.5 eV beyond the gap, which wasn't calculated."]}, "run_times": {"this_property": ["r²SCAN single point, 2 runs (8 atoms): 7 s (54 k-points) and 13 s (256 k-points) on 4 vCPUs (Intel Xeon).", "r²SCAN single point with band energies, 2 runs (8 atoms, 108 k-points): 5 s (bands at 3 k-points) and 9 s (bands at 51 k-points) on 4 vCPUs.", "r²SCAN+SOC single point with band energies, 3 runs (8 atoms, 5×5×5 k-mesh): from 11 s (bands at 19 k-points) to 27 s (bands at 69 k-points) on 16 vCPUs (AMD EPYC), summing to 55 s.", "r²SCAN+SOC single point with band energies (8 atoms, 5×5×5 k-mesh, bands at 8 k-points): 23 s on 4 vCPUs (AMD EPYC).", "BoltzTraP2, band interpolation and Boltzmann transport (8 atoms, 14 bands, 140 irreducible k-points): 14 s on 4 vCPUs (AMD EPYC).", "BoltzTraP2, band interpolation and search for valleys (8 atoms, 14 bands, 140 irreducible k-points): 10 s on 4 vCPUs (AMD EPYC).", "Together these used 20 vCPU-minutes."]}}